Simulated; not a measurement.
{"formula": "Sr2HoSbO6", "space_group": "P2_1/c", "property": "Mössbauer parameters", "of": {"nucleus": "121Sb"}, "method": {"name": "r²SCAN", "program": "our DFT code", "known_error": "In our tests its isomer shifts missed 16 measured ones by 0.5 mm/s on average, and its quadrupole couplings missed 83 measured ones of various elements, three of them Sb's, by 10% in the median."}, "notes": ["The parameters are for atoms at rest. Velocities are for the γ ray of 37.13 keV. The coupling is eQVzz, for the ground level's tabulated quadrupole moment Q of −543 mb (Stone, IAEA, INDC(NDS)-0833, 2021).", "The isomer shift is against InSb, from the density at the nucleus by a straight line that is fitted to the measured shifts of 16 sites. In our tests that line put InSb itself at +0.47 mm/s, and not at zero. How well it ranks similar crystals hasn't been tested. Any hyperfine field from the 4f moments of Ho is left out.", "Spin–orbit coupling is left out, which can move the gradients at and beside Sb. In our tests it moved some heavy elements' by next to nothing, and Bi's in Bi₂Se₃ by over half.", "Where the asymmetry is near 1, the signs and Vzz's axis say little.", "The remaining notes are on the crystal's structure and ground state.", "Ho is calculated as trivalent, with its 4f electrons held in the core, so their moment and levels are left out. Its PAW file is pslibrary's, regenerated with an added f projector that was set by agreement with VASP.", "The gap in r²SCAN is usually too narrow, but the 4f levels that are left out, above all Pr's and Tb's, can really lie inside a wide gap, and make the real one narrower still.", "The ground state's values with spin–orbit coupling are our DFT code's without it, plus the changes that VASP finds in r²SCAN, since our DFT code can't add it with our PAW files that hold 4f electrons in the core."], "caution": "The crystal's structure or ground state is in some doubt; see the notes after the results.", "values": {"sites": {"Sb": {"isomer_shift_mm_per_s": 8.41, "quadrupole_coupling_mm_per_s": -0.34, "Vzz_1e21_V_per_m2": 0.78, "asymmetry": 0.87, "Vzz_axis": "at 50° to its shortest bond (to O)"}}}, "structure": {"cell": {"a": 5.804, "b": 5.847, "c": 10.051, "beta": 125.07}, "sites": [["Sr", "4e", 0.2578, 0.0315, 0.7505], ["Ho", "2a", 0, 0, 0], ["Sb", "2d", 0.5, 0, 0.5], ["O", "4e", 0.1905, 0.0187, 0.2642], ["O", "4e", 0.2675, 0.7023, 0.038], ["O", "4e", 0.3406, 0.228, 0.04]], "relaxed_in": "r²SCAN", "starting_structure": "a calculated one from the Materials Project"}, "ground_state": {"method": "r²SCAN", "program": "our DFT code", "energy_above_hull_meV_per_atom": 0, "magnetic_order_without_4f_moments": "none"}, "notes_on_the_results": {"notes": ["By Löwdin's projections, Sb's valence shell holds 0.93 s and 1.79 p electrons, of which the p orbital along the axis of Vzz holds 0.59 electrons, and the two across it 0.60 each on average. These counts move charge from anions to cations, so they compare only between sites with like neighbours, and to about 0.03 electron. In our tests an imbalance of under 0.2 electron followed the gradient poorly. In a few test crystals an s electron was worth about −19 mm/s of shift, and a p electron +1.", "The remaining notes are on the crystal's structure and ground state.", "Learned potentials relaxed some other structures of this formula and put them higher, and DFT didn't calculate them, so one may still be lower."]}, "run_times": {"this_property": ["Our DFT code, r²SCAN single point with electric field gradients (20 atoms, 150 k-points): 9 s on 16 vCPUs (AMD EPYC).", "Our DFT code, r²SCAN single point (20 atoms, 150 k-points): 12 s on 16 vCPUs (AMD EPYC).", "Together these used 5.6 vCPU-minutes."]}}